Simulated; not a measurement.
{"formula": "RbPt2S3", "space_group": "R-3m", "property": "point defect", "of": {"defect": "P on S's site"}, "method": {"name": "r²SCAN supercell at one k-point, searched from several starting structures in PBEsol, corrected for its size, and set against HSE06's band edges", "program": "VASP 6.6.1, with our DFT code for the band edges and the permittivity, and pydefect 0.10.1 for the correction", "known_error": "Twenty-four acceptors' levels were 0.26 eV from measured ones on average, and mostly too deep; formation energies were 0.5 eV off for Schottky and Frenkel pairs, nearly all in halides, and a like calculation of neutral oxygen vacancies was 0.8 eV off."}, "notes": ["Charges from +1 to −1 were calculated, in a supercell of 48 atoms whose images lie 10.6 Å apart. There, at one mean-value k-point, away from Γ, VASP relaxed eight defect structures with PBEsol, and then, with r²SCAN, the best at each charge that the defect held. A relaxation stops, often at its first step in the second functional, once it is predicted to gain under 4 meV more in the first or 8 meV in the second, and that gain is counted. One that runs out of steps may have up to 50 meV left. The size correction (after Kumagai and Oba) uses a static permittivity of 5.3 to 12.5 by axis.", "Only the nearest neighbours are listed, so longer bonds may be left out.", "The remaining notes are on the crystal's structure and ground state.", "The gap in r²SCAN is typically 20 to 30% too narrow, by our tests.", "With spin–orbit coupling a gap in r²SCAN is usually too narrow, so it needn't be nearer the real one than the gap without."], "values": {"host_band_gap_eV": 2.17, "stable_charges": [1, 0, -1], "transition_levels": [{"charges": "+1/0", "above_valence_band_eV": 0.74, "below_conduction_band_eV": 1.43}, {"charges": "0/-1", "above_valence_band_eV": 1.32, "below_conduction_band_eV": 0.84}], "formation_energy_with_fermi_level_at_valence_band_top_eV": {"+1": 0.44, "0": 1.18, "-1": 2.5}, "formation_energy_with_fermi_level_in_mid_gap_eV": 1.18, "growth_for_these_energies": {"favours_the_defect": "most", "chemical_potentials_from_elements_at_0_K_eV": {"P": -1.1, "S": -0.95}, "in_equilibrium_with": ["solid Pt₅P₂ from the Materials Project", "solid PtP₂ from the Materials Project", "solid Rb₂PtS₂ from the Materials Project"]}, "unpaired_electrons": {"+1": 0, "0": 1, "-1": 0}, "capture_of_a_carrier": {"charge_before": -1, "captures": "hole", "zero_phonon_line_eV": 1.32, "relaxation_energy_eV": 0.35, "mean_phonon_energy_meV": 31, "huang_rhys_factor": 11.6, "classical_barrier_to_nonradiative_capture_eV": 0.66, "emission_peak_if_radiative_eV": 0.97, "emission_width_at_300_K_eV": 0.34}}, "structure": {"cell": {"a": 7.096, "c": 20.192}, "sites": [["Rb", "6c", 0, 0, 0.194], ["Pt", "3a", 0, 0, 0], ["Pt", "9e", 0.5, 0, 0], ["S", "18h", 0.1628, 0.8372, 0.6086]], "relaxed_in": "r²SCAN", "starting_structure": "a calculated one from the Materials Cloud three-dimensional crystals database, as copied in the data set Massive Atomic Diversity"}, "ground_state": {"method": "r²SCAN", "program": "our DFT code", "energy_above_hull_meV_per_atom": 0, "magnetic_order": "none"}, "notes_on_the_results": {"notes": ["Aligned by the mean electrostatic potential, HSE06's valence-band top lies 0.49 eV below r²SCAN's, and its conduction-band bottom 0.25 eV above r²SCAN's, whose gap is 1.44 eV with the supercell's settings. These values leave out spin–orbit coupling, which narrows the ground state's gap by 0.10 eV. Unless it is said below, a deep level stays put while those edges move, so its depth changes by that edge's shift.", "At a charge of −1, it has 3 Pt at 2.33 to 2.41 Å, where S had 3 Pt at 2.34 to 2.40 Å. At a charge of 0, with one unpaired electron and 58% of the atoms' spin on one P and two Pt, it has 3 Pt at 2.27 to 2.35 Å, where S had 3 Pt at 2.34 to 2.40 Å. At a charge of +1, it has 3 Pt at 2.21 to 2.29 Å, where S had 3 Pt at 2.34 to 2.40 Å, and lies 0.4 Å off the site.", "At a charge of −1 the defect can capture a hole from the valence-band top, which frees 1.32 eV. The atoms then move, by 2.9 amu^½ Å in mass-weighted distance, and give 0.35 eV to phonons, so the emission peaks at 0.97 eV. Of that relaxation, 0.07 eV is the correction for the cell's size, mostly for the ions' polarisation beyond it. The motion and its forces are only those within the cell. By the forces that set off that motion, the phonons' mean energy is 31 meV, and so the Huang–Rhys factor is 12. That makes the band 0.24 eV wide at half its height in the cold, and 0.34 eV at 300 K. The two states' parabolas cross 0.66 eV up, which is the classical barrier to capture without light. Any error in HSE06's gap passes into these energies. Stiff modes rule the phonons' mean energy, so the Huang–Rhys factor is a lower bound. In our tests in GaN, this method's emission peaks were 0.15 to 0.9 eV too low."]}, "run_times": {"this_property": ["Our DFT code, r²SCAN single point (12 atoms, 50 k-points): 7 s on 4 vCPUs (AMD EPYC).", "Our DFT code, HSE06 single point with band energies (12 atoms, 4×4×4 k-mesh, bands at 1 k-point): 53 s on 16 vCPUs (AMD EPYC).", "Our DFT code, r²SCAN single point with band energies (12 atoms, 4×4×4 k-mesh, bands at 4 k-points): 9 s on 4 vCPUs (AMD EPYC).", "Our DFT code, r²SCAN DFPT Γ-point phonons, permittivity and Born charges with their ground state (12 atoms, 108 k-points, further k-points of its own for the field's response): 54 s on 16 vCPUs (AMD EPYC).", "pydefect, finite-size charge corrections, 8 runs: 2 to 3 s each on 4 vCPUs (AMD EPYC), summing to 21 s.", "Its runs, timed or not, include those on the perfect crystal, and any on an element, but not those behind its hull of competing phases."]}}